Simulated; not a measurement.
{"formula": "GeNb3S6", "space_group": "P6_3/mcm", "property": "Seebeck coefficient against doping and temperature", "of": {"carriers": "holes"}, "method": {"name": "Boltzmann equation at a constant relaxation time, on r²SCAN's bands with spin–orbit coupling", "program": "The DFT code and BoltzTraP2 26.3.1", "known_error": "In our tests on six undoped semimetals at 300 K, it had the wrong sign in four, and missed the measured coefficients by 9 to 177 μV/K. In later tests with the DFT code on ScAs and WSi₂, whose bands overlap by over 1 eV, it had the right signs, and missed their small coefficients by up to 7 μV/K. Our only test on a doped crystal whose bands overlap by over 0.1 eV in r²SCAN was Cu₃SbSe₄, which is really a semiconductor, and there it missed measured coefficients by up to 340 μV/K. Our checks add no k-points between the lines that a note describes, so a value can occasionally be off by several times what they show, above all where many bands cross near an edge, as in a supercell."}, "notes": ["Each mass is that of one parabolic band with as many holes and the same conductivity or Seebeck coefficient. Those are of the holes alone, and count the undoped crystal's own among them.", "The values without an axis are for grains of all orientations side by side.", "While one sign of carrier conducts, the coefficient depends on how the relaxation time changes with energy, and not on its length. The second set of values has scattering in proportion to the density of states, which in doped crystals missed measurements by more, nearly always falling short, and sometimes had the wrong sign. Among undoped semimetals it had the measured sign in CoSi, NbP, NbAs, TaAs and ScAs, but on r²SCAN's bands not in Fe₂VAl.", "Doping only moves the Fermi level in the static crystal's bands, which is crude at 10²¹ per cm³. Phonon drag and polarons are left out, and whether the crystal can be so doped or so heated isn't calculated."], "caution": "Some of these results are doubtful; see the notes after them.", "structure": {"cell": {"a": 5.81, "c": 13.557}, "sites": [["Ge", "2b", 0, 0, 0], ["Nb", "2a", 0, 0, 0.25], ["Nb", "4c", "1/3", "2/3", 0.25], ["S", "12k", 0.3339, 0, 0.135]], "relaxed_in": "r²SCAN", "starting_structure": "a measured one from the Crystallography Open Database"}, "values": {"net_doping_per_cm3": [1e+18, 1e+19, 1e+20, 1e+21], "seebeck_coefficient_microvolt_per_K": {"300 K": [13, 13, 13, 11], "600 K": [26, 26, 26, 22], "900 K": [38, 37, 37, 31]}, "seebeck_coefficient_with_scattering_by_density_of_states_microvolt_per_K": {"300 K": [-1, -1, -1, -3], "600 K": [-5, -5, -5, -7], "900 K": [-12, -12, -12, -14]}, "seebeck_coefficient_by_axis_microvolt_per_K": {"a": {"300 K": [13, 13, 12, 10], "600 K": [25, 25, 24, 20], "900 K": [35, 35, 34, 28]}, "c": {"300 K": [29, 29, 30, 42], "600 K": [69, 69, 70, 77], "900 K": [109, 109, 109, 111]}}, "conductivity_over_relaxation_time_1e18_per_ohm_m_s": {"300 K": [110, 110, 110, 120], "600 K": [110, 110, 110, 120], "900 K": [100, 100, 100, 120]}, "conductivity_over_relaxation_time_by_axis_1e18_per_ohm_m_s": {"a": {"300 K": [160, 160, 160, 180], "600 K": [160, 160, 160, 170], "900 K": [150, 150, 150, 170]}, "c": {"300 K": [9.1, 9.1, 9.4, 12], "600 K": [9.9, 10, 10, 13], "900 K": [11, 11, 11, 15]}}, "undoped_seebeck_coefficient_microvolt_per_K": {"300 K": 13, "600 K": 26, "900 K": 38}, "undoped_seebeck_coefficient_with_scattering_by_density_of_states_microvolt_per_K": {"300 K": -1, "600 K": -5, "900 K": -12}, "undoped_seebeck_coefficient_by_axis_microvolt_per_K": {"a": {"300 K": 13, "600 K": 25, "900 K": 35}, "c": {"300 K": 29, "600 K": 69, "900 K": 109}}, "undoped_conductivity_over_relaxation_time_1e18_per_ohm_m_s": {"300 K": 110, "600 K": 110, "900 K": 100}, "undoped_conductivity_over_relaxation_time_by_axis_1e18_per_ohm_m_s": {"a": {"300 K": 160, "600 K": 160, "900 K": 150}, "c": {"300 K": 9.1, "600 K": 9.9, "900 K": 11}}, "undoped_carriers_of_each_sign_per_cm3": {"300 K": 3.1e+21, "600 K": 3.1e+21, "900 K": 3.1e+21}, "fermi_level_below_the_valence_band_top_eV": {"300 K": [0.8, 0.8, 0.81, 0.87], "600 K": [0.8, 0.8, 0.8, 0.86], "900 K": [0.78, 0.79, 0.79, 0.85]}, "conductivity_mass_in_electron_masses": {"300 K": [1.2, 1.2, 1.2, 1.3], "600 K": [1.2, 1.2, 1.2, 1.3], "900 K": [1.3, 1.3, 1.3, 1.4]}, "seebeck_mass_in_electron_masses": {"300 K": [1.2, 1.2, 1.2, 1.2], "600 K": [1.2, 1.2, 1.2, 1.2], "900 K": [1.2, 1.2, 1.2, 1.2]}, "highest_power_factor_over_relaxation_time_1e10_W_per_m_K2_s": {"300 K": 1.9, "600 K": 7.4, "900 K": 15}, "doping_at_that_power_factor_per_cm3": {"300 K": 1e+17, "600 K": 1e+17, "900 K": 1e+17}, "seebeck_coefficient_at_that_power_factor_microvolt_per_K": {"300 K": 13, "600 K": 26, "900 K": 38}, "overlap_of_these_bands_eV": 1.44}, "ground_state": {"method": "r²SCAN", "program": "dft", "energy_above_hull_meV_per_atom": 0, "magnetic_order": "none"}, "notes_on_the_results": {"notes": ["The undoped crystal's own electrons and holes change the coefficient by 10 μV/K or more up to 10²¹ per cm³ at 300 K, up to 10²¹ at 600 K and up to 10²¹ at 900 K, and the second set's often at heavier doping and lower temperature too. Those values hang on the overlap, and on giving electrons and holes the same relaxation time. r²SCAN can close a real gap. HSE06 gives these bands no gap.", "The bands have an overlap of 1.44 eV, against an overlap of 1.44 eV without spin–orbit coupling. A narrow gap or an overlap can change much with the method, and these results with it.", "The sums count the calculated bands' states within 1.2 eV of the band edges, with BoltzTraP2's limit on the Fermi function's argument (fd._FD_XMAX) set to 60. For the second set, our script finds the mean squared velocity at each energy in bins of 0.005 meV, on up to eight randomly shifted k-meshes.", "BoltzTraP2 interpolated the bands from 1,177 k-points that symmetry leaves distinct, and misses further points in and around the overlap by about 1 meV. The crystal's lattice planes lie up to 13.6 Å apart, so each k-point near a band edge was put on a line of 12 across the zone, at right angles to those planes. As a check, the sums were repeated with lines of half as many, and with a Fourier series that is smoother from one line to the next, and on a coarser mesh of the interpolated bands, each time with other random shifts. That changes the given tables of Seebeck coefficients and conductivities by 4% or less, with a coefficient's size taken as at least 86 μV/K and at most 500.", "If the real crystal has a gap, even HSE06 may leave it too narrow or closed, since the structure was relaxed without one, which can move the bonds that set it.", "The undoped values hang on the overlap, and the coefficient above all on the assumption that electrons and holes have the same relaxation time. At 300, 600 and 900 K the two sets disagree even in its sign, so the bands alone don't settle it.", "The highest power factor is sought among the dopings of 10¹⁷ to 10²¹ per cm³ that give the coefficient the carriers' own sign, and leave the Fermi level within 0.5 eV of the overlap. At 300, 600 and 900 K it is still rising at one of those limits. At 300, 600 and 900 K its coefficient is under 100 μV/K in size, so the carriers' own conduction of heat would leave a poor thermoelectric."]}, "run_times": {"this_property": ["r²SCAN+SOC single point with band energies, 9 runs (20 atoms, 147 k-points): from 28 s (bands at 16 k-points) to 9.3 min (bands at 187 k-points) on 16 vCPUs, summing to 25 min.", "BoltzTraP2, band interpolation and Boltzmann transport, 4 runs (20 atoms, 14 bands): from 26 s to 56 s (both of those: 1,177 irreducible k-points) on 4 vCPUs (AMD EPYC), summing to 2.9 min.", "Together these used 6.8 vCPU-hours."]}}